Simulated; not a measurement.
{"formula": "ZrMn6Al6", "space_group": "Imm2", "property": "magnetic moments under pressure", "method": {"name": "r²SCAN, from cells of slightly less and more volume with the shape and atoms relaxed, at 0 K", "program": "dft", "known_error": "In our tests of r²SCAN on three strongly magnetic metals, the net moment's fall with pressure was within 12% of the measured one in two of them, but three times too small in YFe₂, and in 29 crystals whose d ln m/d ln V was 1 or more, another meta-GGA found no magnetic order in half, and typically differed by a factor of two in the rest."}, "notes": ["r²SCAN can give V, Cr or Mn moments that are too large, or that the real metal lacks, and may then make it far too soft. In one test, on ten metals in which a third or more of the atoms were of those elements and had at least 1 μB, three bulk moduli were 24 to 43% below the measured ones, and the rest within 18%.", "The remaining notes are on the crystal's structure and ground state.", "r²SCAN can give a metal moments that are too large, or that the real one lacks, and can choose the wrong order.", "r²SCAN's large moments on Mn made several metals' volumes over 5% too large in our tests."], "values": {"log_moment_slope_with_log_volume": 1.15, "hydrostatic_bulk_modulus_GPa": 98.4}, "structure": {"cell": {"a": 8.643, "b": 8.857, "c": 5.069}, "sites": [["Zr", "2a", 0, 0, 0], ["Mn", "4c", 0.2371, 0, 0.4984], ["Mn", "8e", 0.2487, 0.2541, 0.7658], ["Al", "4c", 0.3412, 0, 0.9822], ["Al", "4d", 0, 0.1834, 0.5147], ["Al", "4d", 0, 0.348, 0.0299]], "relaxed_in": "r²SCAN", "starting_structure": "a calculated one from the Materials Project"}, "ground_state": {"method": "r²SCAN", "program": "dft", "energy_above_hull_meV_per_atom": 56, "magnetic_order": "antiferromagnetic"}, "notes_on_the_results": {"notes": ["With 2% less and more volume (steps of 0.02 in ln V), and the shape and atoms relaxed, in the same magnetic order, the pressure changes by +2.06 and −1.87 GPa, which is a bulk modulus of 98.4 GPa. Each 1% of volume changes a by 0.29%, b by 0.32% and c by 0.39%.", "The integral of the spin density's size, which is 1.60 μB per atom, changes by −2.35% when squeezed and by +2.27% when stretched, so d ln m/d ln V is 1.15.", "The remaining notes are on the crystal's structure and ground state.", "The crystal's relaxation began in space group Immm with 13 atoms in the primitive cell, and didn't keep that symmetry."]}, "run_times": {"this_property": ["r²SCAN relaxation in a fixed cell, 6 runs (26 atoms, 224 k-points, spin-polarised): from 55 s (1 step) to 2.6 min (5 steps) on 16 vCPUs, summing to 11 min."]}}